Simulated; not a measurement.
{"series": "Selective deposition: Ru(cymene)(chd) [(1,3-cyclohexadiene)(p-cymene)ruthenium], after each inhibitor, on two surfaces. The first is bare TiN(100), and the second is amorphous SiO₂ with 4.1 OH per nm²", "what_changes": "the inhibitor", "about": "These values are gathered from the members' own records, and the series may have further members that aren't given here. A pair of members is compared in the methods that have both. The methods disagree on it if two put it in opposite orders, each by more than any stated margin, and it's otherwise too close to tell if one is within that margin. Signs are counted likewise. A percentage is null where the mean size is within the margin. Agreement between methods doesn't show that they're right.", "quantities": [{"quantity": "the inhibitor's binding energy on the first clean surface less that on the second, in eV, which is negative where the first binds it more strongly", "methods_and_checks": ["Plane-wave PAW DFT, on periodic slabs. Learned potentials quenched any glass and proposed the poses and paths, and r²SCAN+rVV10 refined the lowest, so it gives the structures, bond lengths and charges. The other functionals' energies are single points on those structures, with hybrids only where the slab has a gap. A lower pose or path may exist, and only a few sorts of first reaction were searched. This method's transition states missed our check against measurements: r²SCAN+rVV10 put 18 of 19, mostly of small molecules on silicon and metals, lower against the gas than experiments do, and was off by 0.38 eV on average (76% of their mean size, or 3.7 decades in a rate at 250 °C), and rev-vdW-DF2 by 0.30 eV (59%). A second check judged r²SCAN+rVV10's mean errors by pass marks that we fixed beforehand. Its measurements are mostly of small molecules, and its desorptions mostly of weakly bound ones, near 200 K. The 55 free-energy barriers to desorption from metals were 22% off, mostly too high, which passes, but is no better than guessing one value for all (rev-vdW-DF2 was 30% off, mostly too low, and misses). Without Au and Ag r²SCAN+rVV10's error is 32%, which would miss. The 31 on bare oxides and graphite were 18% off, which passes (rev-vdW-DF2 was 29% off, and misses). The 20 prefactors of desorption were 1.5 decades off, mostly too high, which only just passes, but is no better than guessing one value for all. The 16 free-energy barriers to a first reaction on metals were 26% off, mostly too low, which misses (rev-vdW-DF2 was 26% off, mostly too low, and misses). The 14 free-energy barriers to a layer's decomposition on metals were 51% off, mostly too high, which misses, and is no better than guessing one value for all (rev-vdW-DF2 was 50% off, and misses). The worst was four times too high, in a perfect layer that left its fragments no free site, and 3 more layers gave no value. The 10 chances that a precursor reacts at a collision were 4.2 decades off, too high in 8, which misses, and is no better than guessing one value for all (rev-vdW-DF2 was 4.0 decades off, too high in 8, and misses). About half of those references are our estimates from the dose that saturates a face, whereas the calculation is for its best site. The 12 chances that H₂ or CH₄ reacts at a collision with a metal were 1.6 decades off, too high in 12, which passes (rev-vdW-DF2 was 1.0 decades off, too high in 10, and passes). The 43 full layers' densities were 27% off, which misses. On metals the outcome was right for 42 of 43 molecules that react on heating, and 18 of 27 that leave whole, which misses. Another 5 of its slowest cases hadn't ended. No rate was checked for a precursor of Mo, Ru or Hf, on a native oxide, or for any precursor on a layer. These are calculated steps on ideal slabs, and no forecast of whether or where a film grows, even where the methods agree. A rule that we built on such steps called 22 of 50 published cases of selective deposition rightly (44%), where always saying “no selectivity” gets 25."], "members": [{"member": "AcOH [acetic acid]", "note": "Its binding on TiN(100) has these doubts. The program warned of the electronic state or energy of the bound molecule (density in vacuum).", "r²SCAN+rVV10": -0.11, "rev-vdW-DF2": 0.0, "optB88-vdW": 0.07}, {"member": "BuSH [butanethiol]", "r²SCAN+rVV10": -0.12, "rev-vdW-DF2": -0.03, "optB88-vdW": 0.07}, {"member": "Hacac [acetylacetone (enol)]", "r²SCAN+rVV10": -1.04, "rev-vdW-DF2": -0.64, "optB88-vdW": -0.62}, {"member": "SiMe₂(NMe₂)₂ [bis(dimethylamino)dimethylsilane]", "r²SCAN+rVV10": -0.13, "rev-vdW-DF2": 0.06, "optB88-vdW": 0.05}, {"member": "SiMe₃(NMe₂) [(dimethylamino)trimethylsilane]", "r²SCAN+rVV10": -0.13, "rev-vdW-DF2": 0.08, "optB88-vdW": 0.14}, {"member": "aniline", "r²SCAN+rVV10": -0.22, "rev-vdW-DF2": -0.13, "optB88-vdW": -0.01}], "agreement": {"margin": 0.05, "all methods": {"on_each_member's_sign": {"agree": 1, "disagree": 4, "too_close_to_tell": 1}, "on_each_pair's_order": {"agree": 9, "disagree": 0, "too_close_to_tell": 6}}, "rev-vdW-DF2 against r²SCAN+rVV10": {"on_each_member's_sign": {"agree": 2, "disagree": 2, "too_close_to_tell": 2}, "on_each_pair's_order": {"agree": 9, "disagree": 0, "too_close_to_tell": 6}, "mean_difference": 0.182, "mean_absolute_difference_as_percent_of_the_mean_size": 62.3, "mean_absolute_difference_in_changes_between_members_as_percent_of_their_mean_size": 40.2}, "optB88-vdW against r²SCAN+rVV10": {"on_each_member's_sign": {"agree": 1, "disagree": 3, "too_close_to_tell": 2}, "on_each_pair's_order": {"agree": 9, "disagree": 0, "too_close_to_tell": 6}, "mean_difference": 0.242, "mean_absolute_difference_as_percent_of_the_mean_size": 82.9, "mean_absolute_difference_in_changes_between_members_as_percent_of_their_mean_size": 30.1}}}]}